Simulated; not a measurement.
{"formula": "GeSiS3", "space_group": "P2_1/c", "property": "point defect", "of": {"defect": "Ga on Ge's site"}, "method": {"name": "DD-RSH-CAM supercell at one k-point, with the atoms held where r²SCAN+rVV10 left them after a search in PBEsol, and corrected for its size", "program": "VASP 6.6.1, with our DFT code for the band gap and the permittivities, and pydefect 0.10.1 for the correction", "known_error": "Seventeen donors' levels were 0.19 eV from measured ones on average, but the six deeper than 0.1 eV were 0.4 off and the worst 1.7."}, "notes": ["Charges from +1 to −1 were calculated, in a supercell of 60 atoms whose images lie 10.5 Å apart. There, at one mean-value k-point, away from Γ, VASP relaxed ten defect structures with PBEsol, and then, with r²SCAN+rVV10, the best at each charge that the defect held. A relaxation stops, often at its first step in the second functional, once it is predicted to gain under 4 meV more in the first or 8 meV in the second, and that gain is counted. One that runs out of steps may have up to 50 meV left. The size correction (after Kumagai and Oba) uses a static permittivity of 5.9 to 14.5 by axis.", "Only the nearest neighbours are listed, so longer bonds may be left out.", "The remaining notes are on the crystal's structure and ground state.", "The gap in r²SCAN+rVV10 is typically 20 to 30% too narrow, by our tests."], "caution": "Some of these results are doubtful; see the notes after them.", "structure": {"cell": {"a": 7.05, "b": 10.491, "c": 6.562, "beta": 107.14}, "sites": [["Ge", "4e", 0.1244, 0.0429, 0.2774], ["Si", "4e", 0.3083, 0.7245, 0.4861], ["S", "4e", 0.0492, 0.664, 0.9], ["S", "4e", 0.2169, 0.5296, 0.4398], ["S", "4e", 0.5084, 0.7355, 0.8039]], "relaxed_in": "r²SCAN+rVV10", "starting_structure": "a calculated one from the Alexandria database"}, "values": {"host_band_gap_eV": 3.27, "stable_charges": [1, 0, -1], "transition_levels": [{"charges": "+1/0", "above_valence_band_eV": 1.55, "below_conduction_band_eV": 1.72}, {"charges": "0/-1", "above_valence_band_eV": 1.74, "below_conduction_band_eV": 1.53}]}, "ground_state": {"method": "r²SCAN+rVV10", "program": "our DFT code", "energy_above_hull_meV_per_atom": 26, "magnetic_order": "none"}, "notes_on_the_results": {"notes": ["VASP then ran DD-RSH-CAM on three of the defect's structures and on the perfect cell, with the atoms held. Those are the states that were stable in r²SCAN or might become so, and the hybrid hasn't tested any other charge. The valence-band top is the perfect cell's highest level, moved by r²SCAN's step from its k-point to the true top, and the gap of 3.3 eV is DD-RSH-CAM's by our DFT code. DD-RSH-CAM's share of exact exchange falls from 100% at short range to 17% at long range, which is the inverse of the crystal's electronic permittivity, and is half way between at 0.4 Å.", "As the Fermi level rises through the gap, the defect's charge goes from +1 to 0, then −1. (+1/0) lies 1.55 eV above the valence-band top and 1.72 eV below the conduction-band bottom. (0/−1) lies 1.74 eV above the valence-band top and 1.53 eV below the conduction-band bottom.", "Counting from the valence-band top, the study from r²SCAN+rVV10's energies, in HSE06's gap of 2.9 eV, has (+1/0) at 1.12 eV; (0/−1) at 1.39 eV. That puts (+1/0) 1.78 eV and (0/−1) 1.51 eV below HSE06's conduction-band bottom.", "At a charge of −1, it has 4 S at 2.68 to 3.03 Å, where Ge had 4 S at 2.41 to 3.02 Å, and lies 0.3 Å off the site. At a charge of 0, with one unpaired electron and 56% of the atoms' spin on one Ga, it has 3 S at 2.38 to 2.53 Å, where Ge had 3 S at 2.41 to 2.60 Å. At a charge of +1, it has 4 S at 2.25 to 2.50 Å, where Ge had 3 S at 2.41 to 2.60 Å, and lies 1.0 Å off the site.", "The charge 0 is stable by only 0.09 eV, which is within this method's error, so it may not be stable at all."]}, "run_times": {"this_property": ["Our DFT code, r²SCAN DFPT permittivity and Born charges with their ground state (20 atoms, 32 k-points, further k-points of its own for the field's response): 4 s on one H100 GPU.", "Our DFT code, RPA@r²SCAN dielectric matrix at one q-point with its ground state (20 atoms, 2 k-points, 1,935 empty bands, 150 eV screening cutoff): 96 s on 16 vCPUs (AMD EPYC).", "Our DFT code, DD-RSH-CAM single point (20 atoms, 24 k-points): 86 s on 16 vCPUs (AMD EPYC).", "Our DFT code, DD-RSH-CAM's screened stand-in single point with band energies (20 atoms, 24 k-points, bands at 2 k-points): 3.8 min on 16 vCPUs (AMD EPYC).", "Our DFT code, r²SCAN single point, 2 runs (20 atoms): 10 s (24 k-points) and 17 s (90 k-points) on 4 vCPUs (Intel Xeon 6975P-C).", "Our DFT code, r²SCAN single point with band energies, 3 runs (20 atoms, 24 k-points): from 11 s (bands at 17 k-points) to 36 s (bands at 78 k-points) on 4 vCPUs, summing to 65 s.", "Our DFT code, r²SCAN single point with band energies (20 atoms, 48 k-points, bands at 4 k-points): 3 s on one H100 GPU.", "Our DFT code, HSE06 single point with band energies (20 atoms, 24 k-points, bands at 2 k-points): 3.9 min on 16 vCPUs (AMD EPYC).", "Our DFT code, r²SCAN DFPT Γ-point phonons, permittivity and Born charges with their ground state (20 atoms, 32 k-points, further k-points of its own for the field's response): 2.5 min on 4 vCPUs (AMD EPYC 9R45).", "pydefect, finite-size charge corrections, 11 runs: 2 to 3 s each on 4 vCPUs (AMD EPYC), summing to 28 s.", "Its runs, timed or not, include those on the perfect crystal, and the semilocal search for the defect's structures."]}}